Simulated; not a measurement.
{"formula": "Hf3AuC", "space_group": "Cmcm", "property": "Bader charges", "method": {"name": "r²SCAN, with Bader's analysis of the density", "program": "our DFT code", "known_error": "In our tests on over 100 crystals, our DFT code's and VASP's mean charges of an element differed by 0.01 e in the median, and by about 0.3 e at most, in perchlorates, where our DFT code's match a calculation with all the electrons."}, "notes": ["Sites are numbered by element in the order of the structure's list, and are given only where an element's atoms differ by 0.05 e or more.", "A Bader charge is not an oxidation state: in a salt it's usually smaller, and in an alloy it also counts how the atoms share the space.", "Our own script averages the atoms' charges, and gives any maximum of the density on a bond between two like atoms of a non-metal or metalloid to those atoms.", "Electrons between the atoms, as in an electride, count as an atom's unless the density has a maximum there.", "The values leave out spin–orbit coupling."], "structure": {"cell": {"a": 3.346, "b": 11.616, "c": 8.952}, "sites": [["Hf", "4c", 0, 0.0491, 0.25], ["Hf", "8f", 0, 0.3735, 0.0526], ["Au", "4c", 0, 0.748, 0.25], ["C", "4a", 0, 0, 0]], "relaxed_in": "r²SCAN", "starting_structure": "a calculated one from the Open Quantum Materials Database"}, "values": {"mean_charges_e": {"Hf": 1.53, "Au": -2.24, "C": -2.34}, "charges_of_unlike_sites_e": {"Hf1": 1.36, "Hf2": 1.61}, "mean_basin_volumes_Å3": {"Hf": 14.8, "Au": 28.1, "C": 14.5}}, "ground_state": {"method": "r²SCAN", "program": "our DFT code", "energy_above_hull_meV_per_atom": 0, "magnetic_order": "none"}, "run_times": {"this_property": ["Our DFT code, r²SCAN single point with Bader charges (10 atoms, 576 k-points): 52 s on 4 vCPUs (AMD EPYC)."]}}